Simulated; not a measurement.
{"formula": "LiIn2PaS6", "space_group": "R3", "property": "refractive index and optical absorption", "method": {"name": "r²SCAN by independent particles, moved to HSE06's gap, without excitons, local fields, phonons or spin–orbit coupling", "program": "dft", "known_error": "In our tests on 54 crystals with direct gaps over 1.2 eV, it missed the refractive index measured below the gap by 3% on average, while Abbe numbers were about a quarter too high, and absorption near the edge was often only half the measured."}, "notes": ["If p, d or f levels of Pa form a band edge, spin–orbit coupling mixes them, which can brighten a weak or forbidden transition, though not one that parity forbids. r²SCAN misplaces the f levels of Pa, so the transitions from or to them are unreliable.", "The onsets share the error of HSE06's gap. In our three tests on gaps that end in an empty f level, HSE06 without spin–orbit coupling lay 0 to 1.1 eV above the measured optical gap.", "Coordinates of k are in the reciprocal axes of the conventional cell.", "The remaining notes are on the crystal's structure and ground state.", "Few compounds of Pa have been made, so a missing competing phase is likelier than usual.", "The gap in r²SCAN is typically 20 to 30% too narrow, by our tests.", "With spin–orbit coupling a gap in r²SCAN is usually too narrow, so it needn't be nearer the real one than the gap without."], "structure": {"cell": {"a": 6.591, "c": 18.058}, "sites": [["Li", "3a", 0, 0, 0], ["In", "3a", 0, 0, 0.1985], ["In", "3a", 0, 0, 0.7021], ["Pa", "3a", 0, 0, 0.5068], ["S", "9b", 0.0004, 0.6889, 0.5994], ["S", "9b", 0.0048, 0.3107, 0.0966]], "relaxed_in": "r²SCAN", "starting_structure": "a calculated one from the Alexandria database"}, "values": {"refractive_index_at_long_wavelengths": 2.66, "electronic_permittivity": 7.09, "refractive_index_at_589_nm": 2.95, "refractive_index_at_589_nm_by_polarisation": {"across c": 2.96, "along c": 2.91}, "birefringence_at_long_wavelengths": 0.034, "birefringence_at_589_nm": 0.058, "abbe_number": null, "onset_of_direct_absorption_at_1_per_μm_eV": 2.68, "onset_above_band_gap_eV": 0.04, "onset_of_direct_absorption_at_10_per_μm_eV": 2.93, "direct_absorption_at_589_nm_per_μm": 0, "efficiency_of_an_ideal_solar_cell_0.5_μm_thick_by_direct_absorption_percent": 8.9}, "ground_state": {"method": "r²SCAN", "program": "dft", "energy_above_hull_meV_per_atom": 80, "magnetic_order": "none"}, "notes_on_the_results": {"notes": ["Every transition is moved up by 0.59 eV, which makes the least direct gap 2.67 eV, as in HSE06. The band gap in HSE06 is 2.64 eV, and without phonons nothing is absorbed between the two.", "The transition across r²SCAN's least direct gap, at a point near k = (0.31, 0.26, 0.19), is weak: its Kane energy 2|p|²/m is 0.03 eV, as a mean over polarisations (0.04 across c and 0.01 along c). The first transition at that point whose mean Kane energy is 1 eV or more lies 2.19 eV higher.", "The polarisations' onsets lie close together: their spread, from where one reaches 1 per μm to where all do, is 0.02 eV.", "Up to 10 eV, the mean ε₂, smoothed by 0.1 eV, has peaks of 8.5 at 3.7 eV, 7.5 at 5.7 eV and 6.6 at 7.2 eV.", "The mean index rises by 0.3415 from 656 to 486 nm, for an Abbe number of 5.7, which doesn't count, since the crystal absorbs at or near those wavelengths.", "Sunlight (AM1.5G) offers 4.7 mA/cm² above the band gap of 2.64 eV, of which a film 500 nm thick on a mirror, with no reflection at its front, absorbs 4.2. With only the radiative loss of a perfect absorber with that gap, a film's efficiency would be 8.9%."]}, "run_times": {"this_property": ["HSE06 single point with band energies (10 atoms, 50 k-points, bands at 8 k-points): 2.3 min on 16 vCPUs (Intel Xeon).", "r²SCAN single point with independent-particle optics (10 atoms, 98 k-points, 94 bands, k·p interpolation between the k-points): 59 s on 4 vCPUs (Intel Xeon).", "r²SCAN single point with independent-particle optics (10 atoms, 98 k-points, 1 k-point for the optics, 30 empty bands): 19 s on 4 vCPUs (Intel Xeon).", "Together these used 41 vCPU-minutes."]}}